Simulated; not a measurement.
{"property": "core-level binding energies and their shifts (XPS)", "surface": "bare Ge(100), with buckled dimers (p(2×2))", "species": "MoO2Cl2 (dichlorodioxomolybdenum), adsorbed whole. Its Mo is bonded to 1 Ge of the surface; 1 of its O is bonded to 1 Ge of the surface; 1 of its Cl is bonded to 1 Ge of the surface.", "structure_from": "r²SCAN+rVV10 in our DFT code relaxed it, after a search with a learned potential. It's the lowest structure found in which the adsorbate stays whole, and its reactions, which may lead lower, weren't searched for. In that functional it lies at -1.53 eV from the clean slab and the free adsorbate.", "series": ["Core levels after adsorption of compounds of Mo on bare Ge(100), with buckled dimers (p(2×2)), changing the ligands", "Core levels after adsorption of MoO2Cl2 on the bare (100) faces of group IV, changing the crystal", "Core levels after adsorption of MoO2Cl2 on Ge(100), changing how the surface is ended"], "slab": "The slab was cut from the bulk crystal, with 7 atomic layers and an H-capped back. The lowest 2 layers and their H are held. Here its cell has 56 Ge, 16 H, Mo, 2 O and 2 Cl in all, on 1.28 nm², which makes 0.78 of the added species per nm². The p(2×2) buckling stands in for the real face's closely related c(4×2).", "definition": "A binding energy is the energy that takes one electron out of that atom's core shell, with the other electrons relaxed and the nuclei held, as in the main line of an X-ray photoelectron spectrum (XPS). It counts from the clean face's vacuum level, with the substrate's own lines held where they are on the clean face, as spectra are aligned in practice. A measured spectrum counts from the sample's Fermi level, and so lies several eV lower, so it's the distances between the lines here, the substrate's included, that compare with one. A shift is this line less the other, so that a positive one is a higher binding energy. Its initial-state part is the change in the depth of the shell's Kohn–Sham level without a hole, and its final-state part is the rest, which is negative where the hole is better screened. Satellites, multiplets and vibrations are left out.", "method": "Plane-wave PAW DFT in VASP 6.6.1, in r²SCAN, HSE06 and PBEsol, all on that one structure, with a cutoff of 450 eV, real-space projectors, Gaussian smearing of 0.05 eV, a shifted 2×2 mesh, and the Coulomb kernel cut off across the vacuum. The PAW files are Ge_d, H, Mo_sv, O and Cl_GW. Each energy is the difference of two self-consistent total energies, with and without the hole (ΔSCF). The hole is spherical and has no spin, and the rest of the core is frozen. The runs have no spin. The electron leaves the slab. Our own classical correction turns the thin slab, with a hole in every cell, into a thick solid with one hole. It treats the hole as a charge in a layered dielectric (after Komsa and Pasquarello, Phys. Rev. Lett. 110, 095505, 2013), whose permittivity is the slab's own answer to a field in r²SCAN. With a hole the bands' fillings are held, with few or no empty bands, so VASP's warnings of too few bands and of their order are expected. The energy is minimised until a step gains under 3 meV, or for at most 16 steps (twice, if those still gain over 30), in PBEsol from the ground state's orbitals, and then in each other functional from the last one's. That aims at the state which grows out of the ground state, though where the hole pulls an empty level down, electrons can drift into it. Ge's 3d shell is in the valence, so a hole in its 3p shell stands in for one in 3d. HSE06 took one point of that mesh, plus r²SCAN's change from there to the whole mesh. Charges are Bader's, from critic2, and count the hole's own. They're only a rough guide to a shift, since a hole makes its atom's basin swell, and the border between two atoms of one element moves easily. So a species' gain of Bader electrons overstates what the hole draws from the slab, most of all where its atom is bonded to the surface. A bond here is a distance within about 0.4 Å of the sum of two covalent radii.", "scale": "", "known_errors": "Our lab check was on bare and ended faces of Si, Ge, diamond and SiC, small organic molecules on Si and Ge, and bare III–V faces. r²SCAN missed 31 measured shifts between two lines of one element in one sample by 0.12 eV on average, or 25% of their mean size (HSE06 by 0.12 eV and PBEsol by 0.14 eV), and by 0.6 at most, and had the right sign in 24 of the 25 of 0.2 eV or more. It missed 6 distances between lines of unlike elements by 0.17 eV on average, or 0.06% (HSE06 by 0.16 eV and PBEsol by 0.24 eV), and by 0.3 at most. In a change of those from one species or surface to another it missed by 0.23 eV, or 25% of the changes' mean size. That met our own marks. It had no case like this one, with such a species on this sort of substrate, so these values' errors may be larger. A transition metal's own line in a compound is less sure: r²SCAN missed 6 measured shifts of Ti, Cr, Fe and Co between gases by 0.45 eV on average, or 18% (HSE06 by 0.30 eV). The scale of Mo is set in a metallic crystal, and carries over to other materials less well. On such scales r²SCAN's binding energies of gases were off from measurements by -0.1 to +0.1 eV for Sn, -1.2 to -0.3 eV for Ti, -1.1 to -0.3 eV for Cr, +0.3 to +0.4 eV for Fe and +0.2 to +0.9 eV for Co (at most 0.3%), and no other element was tested. A distance between such a line and another element's has that error too, and shifts between like compounds should be surer. On the molecules by which we chose the PAW files, r²SCAN's shifts differed on average from those of all-electron PySCF, whose whole core relaxes, by 0.17 eV for Mo (3%; 4 molecules; 0.04 eV in the final-state part alone), 0.09 eV for Cl (3%; 7 molecules; 0.03 eV in the final-state part alone), 0.03 eV for O (2%; 8 molecules; 0.05 eV in the final-state part alone) and 0.04 eV for Ge (1%; 5 molecules; 0.10 eV in the final-state part alone). In tests on a few insulators and semiconductors, a line moved by 0.03 eV on average and 0.16 at most with the holes twice as far apart, at the same coverage (21 holes, in PBEsol); by 0.03 eV on average and 0.10 at most with a thicker slab (9 holes, in PBEsol); by 0.01 eV on average and 0.08 at most with a finer k-mesh (15 holes, in PBEsol); by 0.03 eV on average and 0.13 at most with a cutoff of 600 eV and exact projectors (9 holes, in r²SCAN). No shift of a surface species from a free molecule was checked against measurements, and such a one also has the error of the face's vacuum level. The lines are for this coverage, and include the field of the species in the other cells. In three PBEsol tests outside metals, a quarter of the coverage moved a line by 0.14 to 0.37 eV, or 14 to 27% of the species' change to the vacuum level. A line also depends on its structure: bonds 0.02 Å shorter moved one molecule's Hf 4f by 0.22 eV.", "substrate": {"about": "Its own lines are of a hole on one atom near the clean slab's middle, which is only 4 Å under its outermost atoms, moved by their initial-state shifts to the mean of that element's atoms there.", "binding_energy_eV": {"Ge 3d5/2": {"r²SCAN": 33.8, "HSE06": 33.82, "PBEsol": 33.82}}, "standard_deviation_of_those_atoms'_levels_in_r²SCAN_eV": {"Ge": 0.07}, "electronic_permittivity_in_the_slab's_middle_in_r²SCAN": 16.4, "change_of_the_vacuum_level_from_the_clean_face's_in_r²SCAN_eV": 0.44}, "lines": [{"line": "Mo 3d5/2", "atom": "Mo1", "which_is": "Mo in MoO2Cl2, bonded to 2 O and 2 Cl, and to Ge of the surface", "atoms_like_it_with_itself": 1, "bond_lengths_ang": {"O": [1.67, 1.78], "Cl": [2.29, 2.53], "surface Ge": [2.75]}, "height_over_the_clean_face's_outermost_heavy_atom_ang": 1.9, "doubt": "Its energy was slow to settle, probably as electrons drifted into a level that the hole pulls down. So every functional's value may include some or all of that transfer, and a measured line may be split, or lie higher. ", "binding_energy_eV": {"r²SCAN": 235.4, "HSE06": 235.91, "PBEsol": 235.03}, "shifts": [{"from": "free MoO2Cl2's Mo bonded to 2 O and 2 Cl", "eV": {"r²SCAN": -4.22, "HSE06": -4.36, "PBEsol": -4.12}, "initial-state_part_in_r²SCAN_eV": -0.71, "final-state_part_in_r²SCAN_eV": -3.51}], "in_r²SCAN": {"bader_charge_without_and_with_the_hole_e": [2.14, 1.76], "species'_gain_of_bader_electrons_with_the_hole": 0.81, "correction_for_the_hole's_images_already_included_eV": 2.26}}, {"line": "Cl 2p3/2", "atom": "Cl2", "which_is": "Cl in MoO2Cl2, bonded to Mo, and to Ge of the surface", "atoms_like_it_with_itself": 1, "bond_lengths_ang": {"Mo": [2.53], "surface Ge": [2.44]}, "height_over_the_clean_face's_outermost_heavy_atom_ang": 1.7, "binding_energy_eV": {"r²SCAN": 203.84, "HSE06": 203.83, "PBEsol": 203.81}, "shifts": [{"from": "free MoO2Cl2's Cl bonded to Mo", "eV": {"r²SCAN": -2.71, "HSE06": -2.76, "PBEsol": -2.76}, "initial-state_part_in_r²SCAN_eV": -0.27, "final-state_part_in_r²SCAN_eV": -2.44}], "in_r²SCAN": {"bader_charge_without_and_with_the_hole_e": [-0.55, 0.02], "species'_gain_of_bader_electrons_with_the_hole": 0.36, "correction_for_the_hole's_images_already_included_eV": 2.46}}, {"line": "O 1s", "atom": "O3", "which_is": "O in MoO2Cl2, bonded to Mo, and to Ge of the surface", "atoms_like_it_with_itself": 1, "bond_lengths_ang": {"Mo": [1.78], "surface Ge": [1.99]}, "height_over_the_clean_face's_outermost_heavy_atom_ang": 1.1, "doubt": "Its energy was slow to settle, probably as electrons drifted into a level that the hole pulls down. So every functional's value may include some or all of that transfer, and a measured line may be split, or lie higher. ", "binding_energy_eV": {"r²SCAN": 535.6, "HSE06": 535.53, "PBEsol": 535.72}, "shifts": [{"from": "free MoO2Cl2's O bonded to Mo", "eV": {"r²SCAN": -2.8, "HSE06": -2.91, "PBEsol": -2.75}, "initial-state_part_in_r²SCAN_eV": -0.2, "final-state_part_in_r²SCAN_eV": -2.6}], "in_r²SCAN": {"bader_charge_without_and_with_the_hole_e": [-1.0, -0.69], "species'_gain_of_bader_electrons_with_the_hole": 0.52, "correction_for_the_hole's_images_already_included_eV": 2.4}}, {"line": "Cl 2p3/2", "atom": "Cl4", "which_is": "Cl in MoO2Cl2, bonded to Mo", "atoms_like_it_with_itself": 1, "bond_lengths_ang": {"Mo": [2.29]}, "height_over_the_clean_face's_outermost_heavy_atom_ang": 3.7, "doubt": "Its energy was slow to settle, probably as electrons drifted into a level that the hole pulls down. So every functional's value may include some or all of that transfer, and a measured line may be split, or lie higher. ", "binding_energy_eV": {"r²SCAN": 203.29, "HSE06": 203.24, "PBEsol": 203.31}, "shifts": [{"from": "free MoO2Cl2's Cl bonded to Mo", "eV": {"r²SCAN": -3.26, "HSE06": -3.35, "PBEsol": -3.26}, "initial-state_part_in_r²SCAN_eV": -1.09, "final-state_part_in_r²SCAN_eV": -2.17}], "in_r²SCAN": {"bader_charge_without_and_with_the_hole_e": [-0.49, 0.1], "species'_gain_of_bader_electrons_with_the_hole": 0.5, "correction_for_the_hole's_images_already_included_eV": 2.78}}, {"line": "O 1s", "atom": "O5", "which_is": "O in MoO2Cl2, bonded to Mo", "atoms_like_it_with_itself": 1, "bond_lengths_ang": {"Mo": [1.67]}, "height_over_the_clean_face's_outermost_heavy_atom_ang": 2.5, "doubt": "Its energy was slow to settle, probably as electrons drifted into a level that the hole pulls down. So every functional's value may include some or all of that transfer, and a measured line may be split, or lie higher. ", "binding_energy_eV": {"r²SCAN": 535.68, "HSE06": 535.7, "PBEsol": 535.75}, "shifts": [{"from": "free MoO2Cl2's O bonded to Mo", "eV": {"r²SCAN": -2.71, "HSE06": -2.74, "PBEsol": -2.71}, "initial-state_part_in_r²SCAN_eV": -0.15, "final-state_part_in_r²SCAN_eV": -2.56}], "in_r²SCAN": {"bader_charge_without_and_with_the_hole_e": [-0.75, -0.52], "species'_gain_of_bader_electrons_with_the_hole": 0.58, "correction_for_the_hole's_images_already_included_eV": 2.49}}, {"line": "Ge 3d5/2", "atom": "Ge6", "which_is": "surface Ge bonded to 3 Ge, and to Cl of the species", "atoms_like_it_with_itself": 1, "bond_lengths_ang": {"Ge": [2.45, 2.45, 2.46], "species Cl": [2.44]}, "height_over_the_clean_face's_outermost_heavy_atom_ang": -0.7, "binding_energy_eV": {"r²SCAN": 34.18, "HSE06": 34.29, "PBEsol": 34.13}, "shifts": [{"from": "the substrate's own line", "eV": {"r²SCAN": 0.38, "HSE06": 0.47, "PBEsol": 0.31}, "initial-state_part_in_r²SCAN_eV": 0.34, "final-state_part_in_r²SCAN_eV": 0.04}], "in_r²SCAN": {"bader_charge_without_and_with_the_hole_e": [0.24, -0.01], "correction_for_the_hole's_images_already_included_eV": 2.28}}, {"line": "Ge 3d5/2", "atom": "Ge7", "which_is": "surface Ge bonded to 3 Ge, and to Mo of the species", "atoms_like_it_with_itself": 1, "bond_lengths_ang": {"Ge": [2.44, 2.46, 2.48], "species Mo": [2.75]}, "height_over_the_clean_face's_outermost_heavy_atom_ang": -0.5, "binding_energy_eV": {"r²SCAN": 33.65, "HSE06": 33.76, "PBEsol": 33.67}, "shifts": [{"from": "the substrate's own line", "eV": {"r²SCAN": -0.15, "HSE06": -0.06, "PBEsol": -0.15}, "initial-state_part_in_r²SCAN_eV": -0.08, "final-state_part_in_r²SCAN_eV": -0.07}], "in_r²SCAN": {"bader_charge_without_and_with_the_hole_e": [-0.04, -0.38], "correction_for_the_hole's_images_already_included_eV": 2.32}}, {"line": "Ge 3d5/2", "atom": "Ge8", "which_is": "surface Ge bonded to 3 Ge, and to O of the species", "atoms_like_it_with_itself": 1, "bond_lengths_ang": {"Ge": [2.45, 2.52, 2.57], "species O": [1.99]}, "height_over_the_clean_face's_outermost_heavy_atom_ang": -0.5, "binding_energy_eV": {"r²SCAN": 34.19, "HSE06": 34.26, "PBEsol": 34.17}, "shifts": [{"from": "the substrate's own line", "eV": {"r²SCAN": 0.39, "HSE06": 0.44, "PBEsol": 0.35}, "initial-state_part_in_r²SCAN_eV": 0.3, "final-state_part_in_r²SCAN_eV": 0.09}], "in_r²SCAN": {"bader_charge_without_and_with_the_hole_e": [0.39, 0.2], "correction_for_the_hole's_images_already_included_eV": 2.28}}], "agreement_of_the_functionals": {"shifts_whose_sign_they_agree_on": 7, "shifts_whose_sign_they_disagree_on": 0, "other_shifts_within_0.1_eV_of_zero_in_one_or_more": 1, "their_mean_span": "0.12 eV, or 6% of the shifts' mean size"}, "clean_face's_top_atoms'_binding_energies_in_r²SCAN_eV": ["Ge bonded to 3 Ge, 0.0 Å deep: 33.29", "Ge bonded to 4 Ge, 1.6 Å deep: 33.65", "Ge bonded to 3 Ge, 0.8 Å deep: 33.86"], "structure": {"about": "In Å, with z along the outward normal. The atoms with lines are numbered, and the rest of the species and the slab's nearest atoms follow.", "cell_ang": [[11.313, 0.0, 0.0], [0.0, 11.313, 0.0], [0.0, 0.0, 24.0]], "atoms": ["Mo1 0.00 0.00 0.00", "Cl2 -2.41 0.71 -0.25", "O3 1.41 0.65 -0.88", "Cl4 -0.23 1.39 1.81", "O5 0.33 -1.52 0.60", "Ge6 -2.67 0.67 -2.67", "Ge7 -0.83 -0.96 -2.43", "Ge8 1.67 1.81 -2.48", "Ge 0.95 -0.10 -3.85", "Ge -4.71 -0.39 -3.54", "Ge -1.64 2.69 -3.60", "Ge -1.82 -2.96 -3.53", "Ge 3.82 2.73 -3.42", "Ge -0.05 3.62 -1.89", "Ge -3.23 -1.60 -5.11", "Ge -0.46 1.28 -5.25", "Ge 2.44 3.99 -5.07"]}, "run_times": ["the ground state of a slab in VASP, in PBEsol and then r²SCAN, with its answer to a field (77 atoms): 1,541 s on 16 vCPUs (AMD EPYC).", "the ground state of a slab in VASP, in PBEsol and then r²SCAN and then HSE06 (77 atoms): 2,775 s on 16 vCPUs (AMD EPYC).", "a core hole of a slab in VASP, in PBEsol and then r²SCAN, 8 runs (77 atoms): 458 to 1,369 s each on 16 vCPUs (AMD EPYC, Intel Xeon).", "a core hole of a slab in VASP, in PBEsol and then r²SCAN and then HSE06, 8 runs (77 atoms): 1,273 to 3,561 s each on 16 vCPUs (AMD EPYC, Intel Xeon).", "a core hole of a slab in VASP, in r²SCAN, 2 runs (77 atoms): 852 to 1,003 s each on 16 vCPUs (AMD EPYC, Intel Xeon).", "a core hole of a slab in VASP, in r²SCAN and then HSE06, 2 runs (77 atoms): 1,717 to 2,053 s each on 16 vCPUs (AMD EPYC)."]}